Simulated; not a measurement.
{"material": "amorphous SiO₂/largely crystalline HfO₂ with an oxide layer of 75% Lu and 25% Al", "family": "dipole layers between amorphous silica and largely crystalline hafnia", "design": {"dopant": "Al", "codopant": "Lu", "share": 75}, "added_cations_1e14_per_cm2": {"Al": 1.81, "Lu": 5.44}, "method": "Learned potentials made this structure. NEP89 quenched the two films, and PET-MAD relaxed them, and then, with every mass set to 25 u, melted the middle of the stack at 5000 K, held it at 3200 K for 4.5 ps, cooled it to 1400 K in 9 ps and then to 100 K, and relaxed it. r²SCAN at 500 eV (PAW, Γ point, dipole correction) then relaxed it for up to 12 steps, towards 0.12 eV/Å. Atoms tagged 0 stayed where the potentials put them, and those tagged 2 moved as one body. The undoped stacks' and crystalline oxides' values were calculated beforehand in the DFT code, with the same PAW files. A threshold shift is the vacuum step of a blank, which is the same stack with a layer of HfO₂, less this stack's.", "check_against_measurements": "This method missed its check: for six elements, differences between mean shifts were 0.32 V off, where 0.25 was allowed and predicting no change gives 0.44. That supports a large change's direction, and not its size. The other quantities are unchecked. Measured with Al alone, in other stacks: +40 mV for each 10¹⁴/cm² (Suarez-Segovia et al., IEEE Electron Device Letters), and +0.12 V for 0.56 nm of its oxide (Zheng et al., IEEE Transactions on Electron Devices, 2022). No measured shift was compared for Lu.", "limits": "There is no silicon channel, gate metal or fixed charge, and the layer was put at the interface by hand. The potentials have no explicit long-range electrostatics. PET-MAD's energies favour large dipoles more than r²SCAN's do, so it probably exaggerates differences between layers. The slab's free faces can set its gap. The melt's height is fixed by an assumed volume for each oxide, which the added thickness mostly repeats.", "note": "This is one small glass. Its step scatters from glass to glass by 0.6 to 1.2 V, depending on the layer, so only the mean of many is a prediction. A state's shares are as the DFT code divides it among the atoms, and another division would give other shares.", "zero_of_the_shifts": "The blank only adds HfO₂ to HfO₂, which should shift nothing, yet its vacuum step lies 0.26 ± 0.05 V from that of the stack with no layer, for an unknown cause. So the zero of these shifts is unsure by about that much, and those from the blank were mostly more negative than the measured ones. This layer's mean shift is negative from the blank and positive from the stack with no layer, so the calculation doesn't show which way it moves a threshold.", "threshold_shift_of_all_cells_V": {"mean": -0.116, "standard_error": 0.075, "cells": 128, "mean_from_the_stack_with_no_layer": 0.149}, "r2SCAN": {"vacuum_step_hafnia_less_silica_eV": -2.599, "slab_gap_eV": 3.359, "highest_filled_state_shares": {"Si": 0.03, "O": 0.91, "Hf": 0.0, "Lu": 0.06, "Al": 0.0}, "lowest_empty_state_shares": {"Si": 0.0, "O": 0.41, "Hf": 0.59, "Lu": 0.0, "Al": 0.0}, "threshold_shift_V": 1.206, "largest_force_left_eV_per_angstrom": 0.093, "dopants": {"Al": {"effective_coordination_number": 3.94, "oxygen_bond_angstrom": 1.768, "share_of_its_oxygens_on_Si": 0.14, "share_of_its_oxygens_on_Hf": 0.71}, "Lu": {"effective_coordination_number": 4.82, "oxygen_bond_angstrom": 2.182, "share_of_its_oxygens_on_Si": 0.48, "share_of_its_oxygens_on_Hf": 0.52}}, "Si_O_Si_bridges": 43, "oxygens_on_one_Si": 10, "O_O_bonds": 0}, "structure_from_the_learned_potentials": {"cell_angstrom": [10.5, 10.5, 29.0], "elements": "Si O O O O O O O O O Si Si O Si O O O O O Si O O Si Si Si O O Si O O O O O Si Si Si Si O O O Si O Si O O Si O Si O O O O O O O Si Si O O Si O Si Si O O Si O O O O O Si Hf Hf O Hf Hf O O O Hf O Hf O O O O O O O O O O O Hf Hf O O O O O O O O O O O Hf O O O Hf O Hf Hf O Hf O O Hf O Hf Hf O O Hf O O Hf O O Hf Hf O Hf O O O Hf O Hf O O Hf Lu O O O O O O Lu O Lu O Lu Al O Al Lu O O O Lu", "tags": "01001000000011111010000110011010001111010101011010101011001001100001111011121212221222222221112211222112122112121211121212221112211121211112122111111111111111111111", "positions_angstrom": [[1.001, 0.464, 6.325], [0.679, 9.168, 10.04], [0.733, 9.462, 5.698], [10.414, 1.648, 5.983], [4.191, 6.748, 14.137], [9.079, 9.995, 8.662], [3.467, 5.588, 7.537], [7.79, 6.24, 5.337], [2.524, 7.428, 5.712], [0.857, 7.606, 7.65], [3.625, 1.691, 6.788], [9.263, 5.832, 5.919], [1.274, 0.27, 12.304], [4.34, 8.249, 13.518], [3.884, 3.869, 12.366], [7.559, 3.644, 12.223], [7.41, 6.332, 12.07], [1.061, 4.887, 7.886], [9.556, 1.802, 12.359], [0.24, 6.236, 8.279], [2.949, 3.075, 7.275], [9.174, 3.035, 8.016], [0.988, 7.881, 6.047], [8.108, 5.021, 11.507], [2.568, 3.989, 11.368], [4.939, 6.402, 5.388], [7.831, 2.153, 5.959], [0.511, 1.525, 11.631], [0.374, 6.542, 9.847], [4.55, 7.909, 7.469], [4.778, 1.611, 10.437], [6.599, 3.22, 8.016], [0.977, 0.293, 7.93], [2.572, 4.368, 8.149], [8.018, 2.11, 11.783], [0.054, 10.381, 9.173], [0.435, 5.87, 12.513], [7.551, 9.1, 10.523], [10.41, 6.859, 5.327], [3.217, 4.588, 15.772], [3.802, 6.824, 6.504], [7.987, 2.218, 10.153], [9.294, 2.764, 6.393], [7.968, 4.766, 9.867], [5.089, 1.95, 6.121], [4.293, 8.121, 10.454], [2.838, 4.174, 9.761], [7.906, 3.385, 8.993], [0.108, 1.169, 10.123], [3.947, 0.714, 8.022], [4.392, 9.598, 9.903], [9.305, 6.053, 7.544], [1.547, 2.76, 11.604], [6.349, 5.993, 7.499], [1.841, 5.3, 11.976], [2.234, 10.482, 13.611], [7.565, 9.588, 8.992], [6.233, 4.165, 5.562], [0.553, 7.497, 12.151], [6.339, 5.727, 5.892], [6.504, 0.295, 8.767], [4.947, 0.517, 9.295], [1.135, 7.768, 10.624], [2.498, 0.951, 5.877], [7.126, 8.416, 7.973], [6.422, 2.822, 6.429], [9.533, 4.225, 5.667], [9.71, 5.07, 11.851], [5.371, 7.146, 9.728], [2.876, 8.932, 13.559], [2.754, 7.614, 10.53], [5.906, 7.376, 8.204], [1.711, 1.63, 19.775], [0.366, 6.582, 17.692], [5.684, 8.821, 14.27], [8.751, 7.058, 23.244], [4.776, 6.657, 19.838], [1.748, 8.312, 21.66], [8.94, 6.15, 18.5], [1.751, 0.338, 21.855], [3.5, 9.724, 22.144], [5.25, 8.312, 21.662], [4.456, 4.686, 14.323], [0.003, 5.908, 23.668], [3.5, 3.101, 23.615], [8.75, 5.586, 21.858], [0.0, 8.348, 23.617], [5.249, 3.062, 21.659], [6.996, 3.1, 23.614], [7.0, 8.351, 23.62], [3.502, 0.661, 23.668], [4.227, 9.076, 16.832], [3.566, 8.204, 19.608], [1.727, 0.069, 18.345], [3.501, 4.473, 22.144], [0.0, 9.723, 22.146], [8.613, 8.902, 13.963], [2.049, 2.909, 18.192], [0.001, 3.1, 23.613], [6.999, 0.661, 23.673], [1.751, 3.063, 21.659], [0.004, 0.521, 20.142], [1.478, 7.926, 16.636], [3.501, 5.91, 23.671], [8.376, 4.355, 15.226], [8.75, 8.312, 21.662], [5.252, 0.337, 21.854], [8.295, 3.084, 19.425], [7.058, 7.658, 16.614], [5.249, 5.587, 21.855], [0.32, 2.923, 14.772], [7.0, 9.723, 22.148], [7.801, 3.855, 17.633], [1.752, 7.058, 23.242], [5.227, 2.662, 19.584], [9.521, 9.713, 16.377], [6.773, 3.082, 15.984], [8.749, 0.336, 21.859], [8.234, 9.559, 18.979], [5.251, 1.808, 23.242], [9.543, 6.844, 16.064], [8.75, 1.809, 23.244], [5.25, 7.058, 23.244], [6.999, 5.912, 23.668], [3.972, 4.55, 19.925], [10.035, 10.208, 18.332], [6.944, 1.664, 19.467], [0.001, 0.661, 23.669], [1.752, 1.81, 23.242], [6.008, 5.24, 15.679], [10.348, 3.426, 19.538], [7.952, 5.819, 16.672], [6.999, 4.474, 22.144], [7.634, 1.302, 15.665], [0.001, 4.474, 22.143], [3.658, 1.449, 19.978], [4.607, 6.187, 17.92], [3.498, 0.934, 13.606], [8.483, 7.757, 19.618], [1.753, 5.588, 21.852], [2.708, 8.894, 17.948], [3.496, 8.352, 23.614], [8.75, 3.062, 21.66], [3.36, 4.501, 17.77], [9.907, 1.219, 15.29], [0.108, 4.652, 16.831], [6.63, 7.186, 19.716], [6.864, 4.247, 20.112], [4.901, 8.162, 11.988], [1.09, 10.34, 14.773], [0.309, 5.85, 14.115], [7.47, 9.549, 15.599], [10.025, 1.698, 17.481], [7.241, 8.37, 12.377], [5.492, 2.989, 14.419], [5.073, 7.284, 16.163], [10.179, 4.468, 15.086], [0.011, 8.232, 18.946], [0.35, 3.246, 17.818], [0.047, 8.328, 14.871], [6.983, 1.086, 12.437], [5.096, 3.157, 17.621], [1.966, 5.769, 18.44], [4.984, 1.872, 12.504]]}, "structure_after_r2SCAN": {"cell_angstrom": [10.5, 10.5, 29.0], "elements": "Si O O O O O O O O O Si Si O Si O O O O O Si O O Si Si Si O O Si O O O O O Si Si Si Si O O O Si O Si O O Si O Si O O O O O O O Si Si O O Si O Si Si O O Si O O O O O Si Hf Hf O Hf Hf O O O Hf O Hf O O O O O O O O O O O Hf Hf O O O O O O O O O O O Hf O O O Hf O Hf Hf O Hf O O Hf O Hf Hf O O Hf O O Hf O O Hf Hf O Hf O O O Hf O Hf O O Hf Lu O O O O O O Lu O Lu O Lu Al O Al Lu O O O Lu", "tags": "01001000000011111010000110011010001111010101011010101011001001100001111011121212221222222221112211222112122112121211121212221112211121211112122111111111111111111111", "positions_angstrom": [[1.001, 0.464, 6.325], [0.655, 9.197, 10.057], [0.733, 9.462, 5.698], [10.414, 1.648, 5.983], [4.107, 6.751, 14.066], [9.079, 9.995, 8.662], [3.467, 5.588, 7.537], [7.79, 6.24, 5.337], [2.524, 7.428, 5.712], [0.857, 7.606, 7.65], [3.625, 1.691, 6.788], [9.263, 5.832, 5.919], [1.306, 0.3, 12.21], [4.276, 8.25, 13.462], [3.86, 3.855, 12.307], [7.586, 3.626, 12.23], [7.412, 6.301, 12.08], [1.061, 4.887, 7.886], [9.537, 1.747, 12.372], [0.24, 6.236, 8.279], [2.949, 3.075, 7.275], [9.174, 3.035, 8.016], [0.988, 7.881, 6.047], [8.111, 4.999, 11.495], [2.537, 4.002, 11.339], [4.939, 6.402, 5.388], [7.831, 2.153, 5.959], [0.488, 1.546, 11.594], [0.344, 6.561, 9.846], [4.55, 7.909, 7.469], [4.764, 1.6, 10.423], [6.599, 3.22, 8.016], [0.977, 0.293, 7.93], [2.572, 4.368, 8.149], [8.001, 2.091, 11.772], [0.044, 10.399, 9.167], [0.427, 5.869, 12.472], [7.547, 9.09, 10.512], [10.41, 6.859, 5.327], [3.098, 4.607, 15.64], [3.802, 6.824, 6.504], [7.987, 2.213, 10.15], [9.294, 2.764, 6.393], [7.949, 4.764, 9.864], [5.089, 1.95, 6.121], [4.268, 8.112, 10.412], [2.834, 4.172, 9.75], [7.906, 3.385, 8.993], [0.077, 1.211, 10.09], [3.947, 0.714, 8.022], [4.39, 9.587, 9.875], [9.305, 6.053, 7.544], [1.472, 2.819, 11.597], [6.349, 5.993, 7.499], [1.853, 5.336, 11.954], [2.193, 10.482, 13.549], [7.565, 9.588, 8.992], [6.233, 4.165, 5.562], [0.524, 7.506, 12.143], [6.339, 5.727, 5.892], [6.504, 0.295, 8.767], [4.947, 0.508, 9.282], [1.111, 7.788, 10.608], [2.498, 0.951, 5.877], [7.126, 8.416, 7.973], [6.422, 2.822, 6.429], [9.533, 4.225, 5.667], [9.72, 5.052, 11.804], [5.353, 7.124, 9.719], [2.818, 8.936, 13.473], [2.726, 7.622, 10.497], [5.906, 7.376, 8.204], [1.538, 1.607, 19.621], [0.222, 6.606, 17.58], [5.602, 8.815, 14.244], [8.542, 6.993, 23.085], [4.6, 6.61, 19.711], [1.539, 8.247, 21.5], [8.794, 6.143, 18.376], [1.542, 0.272, 21.695], [3.291, 9.659, 21.984], [5.041, 8.247, 21.502], [4.379, 4.695, 14.234], [-0.206, 5.843, 23.508], [3.291, 3.036, 23.455], [8.542, 5.52, 21.699], [-0.209, 8.283, 23.457], [5.04, 2.996, 21.499], [6.787, 3.035, 23.454], [6.791, 8.285, 23.46], [3.293, 0.596, 23.509], [4.087, 9.049, 16.762], [3.395, 8.169, 19.512], [1.561, 0.031, 18.233], [3.292, 4.408, 21.984], [-0.209, 9.658, 21.987], [8.527, 8.923, 13.902], [1.867, 2.923, 18.074], [-0.208, 3.034, 23.453], [6.79, 0.596, 23.513], [1.542, 2.998, 21.499], [-0.203, 0.547, 20.006], [1.326, 7.942, 16.514], [3.292, 5.845, 23.511], [8.305, 4.299, 15.106], [8.54, 8.247, 21.502], [5.043, 0.271, 21.695], [8.124, 3.034, 19.287], [6.964, 7.654, 16.596], [5.04, 5.522, 21.696], [0.298, 2.915, 14.749], [6.791, 9.658, 21.989], [7.661, 3.861, 17.523], [1.543, 6.992, 23.082], [5.05, 2.61, 19.422], [9.455, 9.724, 16.246], [6.712, 3.064, 15.855], [8.54, 0.271, 21.7], [8.046, 9.561, 18.76], [5.042, 1.743, 23.082], [9.421, 6.85, 15.934], [8.541, 1.743, 23.084], [5.041, 6.993, 23.085], [6.79, 5.846, 23.509], [3.776, 4.497, 19.789], [9.875, 10.214, 18.191], [6.765, 1.617, 19.3], [-0.208, 0.595, 23.509], [1.542, 1.744, 23.082], [5.94, 5.263, 15.556], [10.162, 3.463, 19.438], [7.852, 5.8, 16.54], [6.79, 4.408, 21.984], [7.551, 1.294, 15.569], [-0.208, 4.408, 21.983], [3.474, 1.409, 19.846], [4.49, 6.138, 17.806], [3.462, 0.924, 13.613], [8.282, 7.764, 19.42], [1.544, 5.522, 21.692], [2.555, 8.86, 17.842], [3.287, 8.286, 23.454], [8.54, 2.997, 21.5], [3.2, 4.478, 17.626], [9.811, 1.21, 15.103], [-0.055, 4.668, 16.748], [6.454, 7.154, 19.64], [6.66, 4.182, 19.957], [4.869, 8.156, 11.95], [1.008, 10.34, 14.66], [0.274, 5.832, 14.069], [7.392, 9.549, 15.564], [9.856, 1.711, 17.386], [7.179, 8.344, 12.341], [5.406, 2.991, 14.35], [4.989, 7.28, 16.098], [10.105, 4.448, 14.996], [-0.166, 8.237, 18.852], [0.168, 3.256, 17.717], [-0.035, 8.304, 14.728], [6.959, 1.075, 12.426], [4.917, 3.156, 17.497], [1.86, 5.831, 18.281], [4.951, 1.853, 12.487]]}, "run_times": ["melt and quench of 2 cells with the learned potential PET-MAD, 64 runs (164 atoms): 2,341 to 5,345 s each on 4 vCPUs (AMD EPYC, Intel Xeon).", "r²SCAN relaxation, 128 runs (164 atoms): 129 to 1,800 s each on 16 vCPUs (AMD EPYC, Intel Xeon).", "HSE06 single point, 4 runs (164 atoms): 453 to 1,175 s each on 16 vCPUs (AMD EPYC, Intel Xeon)."]}